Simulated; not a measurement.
{"formula": "Zn2GeSiP4", "space_group": "I-4", "property": "point defect", "of": {"defect": "interstitial H"}, "method": {"name": "r²SCAN supercell at one k-point, searched from several starting structures in PBEsol, corrected for its size, and set against HSE06's band edges", "program": "VASP 6.6.1, with our DFT code for the band edges and the permittivity, and pydefect 0.10.1 for the correction", "known_error": "Hydrogen's levels were 0.07 eV from measured ones on average in eight semiconductors; formation energies were 0.5 eV off for Schottky and Frenkel pairs, nearly all in halides, and a like calculation of neutral oxygen vacancies was 0.8 eV off."}, "notes": ["Charges from +1 to −1 were calculated, in a supercell of 48 atoms whose images lie 10.1 Å apart. There, at one mean-value k-point, away from Γ, VASP relaxed ten defect structures with PBEsol, and then, with r²SCAN, the best at each charge that the defect held. A relaxation stops, often at its first step in the second functional, once it is predicted to gain under 4 meV more in the first or 8 meV in the second, and that gain is counted. One that runs out of steps may have up to 50 meV left. The size correction (after Kumagai and Oba) uses a static permittivity of 11.7 to 11.9 by axis.", "H₂ is taken as no richer than at 1000 K and 1 bar, and all else is at 0 K.", "Only its likeliest places were calculated, so a lower one may have been missed. Only the nearest neighbours are listed, so longer bonds may be left out.", "The remaining notes are on the crystal's structure and ground state.", "The gap in r²SCAN is typically 20 to 30% too narrow, by our tests."], "structure": {"cell": {"a": 5.413, "c": 10.595}, "sites": [["Zn", "2a", 0, 0, 0], ["Zn", "2c", 0, 0.5, 0.25], ["Ge", "2b", 0, 0, 0.5], ["Si", "2d", 0, 0.5, 0.75], ["P", "8g", 0.2395, 0.2563, 0.6277]], "relaxed_in": "r²SCAN", "starting_structure": "a calculated one from the Open Quantum Materials Database"}, "values": {"host_band_gap_eV": 1.89, "stable_charges": [1, -1], "transition_levels": [{"charges": "+1/-1", "above_valence_band_eV": 1.25, "below_conduction_band_eV": 0.64}], "formation_energy_with_fermi_level_at_valence_band_top_eV": {"+1": 0.79, "-1": 3.28}, "formation_energy_with_fermi_level_in_mid_gap_eV": 1.73, "growth_for_these_energies": {"favours_the_defect": "most", "chemical_potentials_from_elements_at_0_K_eV": {"H": -0.71}, "in_equilibrium_with": ["H₂ gas at 1000 K and 1 bar"]}}, "ground_state": {"method": "r²SCAN", "program": "our DFT code", "energy_above_hull_meV_per_atom": 0, "magnetic_order": "none"}, "notes_on_the_results": {"notes": ["Aligned by the mean electrostatic potential, HSE06's valence-band top lies 0.30 eV below r²SCAN's, and its conduction-band bottom 0.17 eV above r²SCAN's, whose gap is 1.41 eV with the supercell's settings. Unless it is said below, a deep level stays put while those edges move, so its depth changes by that edge's shift.", "The level (+1/−1) takes more than one electron at once (negative U), and there the charge 0 lies 0.59 eV higher by a hydrogen-like estimate.", "At a charge of +1, it has 1 P at 1.39 Å. At a charge of −1, it has 1 Si at 1.54 Å."]}, "run_times": {"this_property": ["Our DFT code, r²SCAN single point (8 atoms, 75 k-points): 7 s on 4 vCPUs (AMD EPYC).", "Our DFT code, HSE06 single point with band energies, 2 runs (8 atoms, 5×5×5 k-mesh): 62 s (bands at 1 k-point) and 91 s (bands at 3 k-points) on 16 vCPUs (AMD EPYC).", "Our DFT code, r²SCAN single point with band energies (8 atoms, 128 k-points, bands at 4 k-points): 10 s on 4 vCPUs (AMD EPYC).", "Our DFT code, r²SCAN DFPT Γ-point phonons, permittivity and Born charges with their ground state (8 atoms, 5×5×5 k-mesh, further k-points of its own for the field's response): 27 s on 16 vCPUs (AMD EPYC).", "pydefect, finite-size charge corrections, 10 runs: 2 to 3 s each on 4 vCPUs (Intel Xeon), summing to 21 s.", "Its runs, timed or not, include those on the perfect crystal, and any on an element, but not those behind its hull of competing phases."]}}